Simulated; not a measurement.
{"formula": "C30H36S4", "space_group": "P-1", "property": "electric field gradients and quadrupole couplings", "method": {"name": "r²SCAN+rVV10", "program": "dft", "known_error": "In our tests on 74 crystals, 83 quadrupole couplings of various elements lay typically 10% from the measured ones, and within 25% four times in five, though small ones can be far off."}, "notes": ["The gradients are for atoms at rest. Vzz is the tensor's principal value of largest size. A coupling is the size of eQVzz/h, for the isotope's tabulated quadrupole moment Q (Stone, IAEA, INDC(NDS)-0833, 2021). A site's number counts its element's sites in the structure's order.", "Our tests had no ²H. Where water or a CH₃, NH₃ or NH₄ group turns, a measured coupling is an average, and can be far smaller."], "caution": "Some of these results are doubtful; see the notes after them.", "structure": {"cell": {"a": 8.942, "b": 8.96, "c": 9.298, "alpha": 81.76, "beta": 72.51, "gamma": 64.97}, "sites": [["C", "2i", 0.0045, 0.0223, 0.261], ["C", "2i", 0.0186, 0.1258, 0.7663], ["C", "2i", 0.0331, 0.7083, 0.7151], ["C", "2i", 0.0937, 0.8135, 0.7561], ["C", "2i", 0.1133, 0.21, 0.334], ["C", "2i", 0.1594, 0.0859, 0.8434], ["C", "2i", 0.176, 0.4549, 0.3421], ["C", "2i", 0.1906, 0.2365, 0.8587], ["C", "2i", 0.2116, 0.2842, 0.3726], ["C", "2i", 0.2857, 0.5038, 0.3767], ["C", "2i", 0.3389, 0.1916, 0.9274], ["C", "2i", 0.3522, 0.2056, 0.4335], ["C", "2i", 0.3849, 0.3343, 0.938], ["C", "2i", 0.4234, 0.0384, 0.4835], ["C", "2i", 0.4678, 0.7213, 0.9894], ["H", "2i", 0.0476, 0.1889, 0.6579], ["H", "2i", 0.0951, 0.5754, 0.7219], ["H", "2i", 0.1027, 0.7858, 0.1658], ["H", "2i", 0.074, 0.3289, 0.9281], ["H", "2i", 0.0733, 0.537, 0.294], ["H", "2i", 0.1267, 0.0311, 0.9551], ["H", "2i", 0.2063, 0.7695, 0.7977], ["H", "2i", 0.2191, 0.2931, 0.7467], ["H", "2i", 0.2789, -0.0067, 0.7789], ["H", "2i", 0.2864, 0.6252, 0.3649], ["H", "2i", 0.2722, 0.4337, 1.0034], ["H", "2i", 0.3089, 0.1377, 0.0403], ["H", "2i", 0.3442, 0.9697, 0.4994], ["H", "2i", 0.3584, 0.8258, 0.0497], ["H", "2i", 0.4192, 0.3862, 0.8246], ["H", "2i", 0.4523, 0.0942, 0.8604], ["H", "2i", 0.4251, 0.624, 0.9885], ["H", "2i", 0.4945, 0.2376, 0.1271], ["S", "2i", 0.173, 0.999, 0.328], ["S", "2i", 0.4362, 0.3444, 0.4483]], "relaxed_in": "r²SCAN+rVV10", "starting_structure": "a measured one from the Crystallography Open Database"}, "values": {"sites": {"C1": {"Vzz_1e21_V_per_m2": -2.33, "asymmetry": 0.16}, "C2": {"Vzz_1e21_V_per_m2": 0.89, "asymmetry": 0.1}, "C3": {"Vzz_1e21_V_per_m2": 2.01, "asymmetry": 0.2}, "C4": {"Vzz_1e21_V_per_m2": 1.96, "asymmetry": 0.08}, "C5": {"Vzz_1e21_V_per_m2": -1.89, "asymmetry": 0.68}, "C6": {"Vzz_1e21_V_per_m2": 0.67, "asymmetry": 0.86}, "C7": {"Vzz_1e21_V_per_m2": 1.96, "asymmetry": 0.25}, "C8": {"Vzz_1e21_V_per_m2": 0.31, "asymmetry": 0.82}, "C9": {"Vzz_1e21_V_per_m2": 1.61, "asymmetry": 0.43}, "C10": {"Vzz_1e21_V_per_m2": -2.34, "asymmetry": 0.13}, "C11": {"Vzz_1e21_V_per_m2": -0.46, "asymmetry": 0.37}, "C12": {"Vzz_1e21_V_per_m2": -1.89, "asymmetry": 0.68}, "C13": {"Vzz_1e21_V_per_m2": -0.31, "asymmetry": 0.54}, "C14": {"Vzz_1e21_V_per_m2": 2.05, "asymmetry": 0.55}, "C15": {"Vzz_1e21_V_per_m2": 0.49, "asymmetry": 0.03}, "H1": {"Vzz_1e21_V_per_m2": 2.65, "asymmetry": 0.02, "isotope": "2H", "quadrupole_coupling_size_MHz": 0.183, "highest_NQR_line_MHz": 0.139}, "H2": {"Vzz_1e21_V_per_m2": 2.94, "asymmetry": 0.07, "isotope": "2H", "quadrupole_coupling_size_MHz": 0.203, "highest_NQR_line_MHz": 0.156}, "H3": {"Vzz_1e21_V_per_m2": 2.67, "asymmetry": 0.03, "isotope": "2H", "quadrupole_coupling_size_MHz": 0.184, "highest_NQR_line_MHz": 0.14}, "H4": {"Vzz_1e21_V_per_m2": 2.69, "asymmetry": 0.02, "isotope": "2H", "quadrupole_coupling_size_MHz": 0.186, "highest_NQR_line_MHz": 0.141}, "H5": {"Vzz_1e21_V_per_m2": 2.96, "asymmetry": 0.07, "isotope": "2H", "quadrupole_coupling_size_MHz": 0.205, "highest_NQR_line_MHz": 0.157}, "H6": {"Vzz_1e21_V_per_m2": 2.73, "asymmetry": 0.03, "isotope": "2H", "quadrupole_coupling_size_MHz": 0.188, "highest_NQR_line_MHz": 0.143}, "H7": {"Vzz_1e21_V_per_m2": 2.92, "asymmetry": 0.07, "isotope": "2H", "quadrupole_coupling_size_MHz": 0.202, "highest_NQR_line_MHz": 0.155}, "H8": {"Vzz_1e21_V_per_m2": 2.69, "asymmetry": 0.01, "isotope": "2H", "quadrupole_coupling_size_MHz": 0.186, "highest_NQR_line_MHz": 0.14}, "H9": {"Vzz_1e21_V_per_m2": 2.73, "asymmetry": 0.03, "isotope": "2H", "quadrupole_coupling_size_MHz": 0.188, "highest_NQR_line_MHz": 0.143}, "H10": {"Vzz_1e21_V_per_m2": 2.97, "asymmetry": 0.08, "isotope": "2H", "quadrupole_coupling_size_MHz": 0.205, "highest_NQR_line_MHz": 0.158}, "H11": {"Vzz_1e21_V_per_m2": 2.72, "asymmetry": 0.02, "isotope": "2H", "quadrupole_coupling_size_MHz": 0.188, "highest_NQR_line_MHz": 0.142}, "H12": {"Vzz_1e21_V_per_m2": 2.71, "asymmetry": 0.03, "isotope": "2H", "quadrupole_coupling_size_MHz": 0.187, "highest_NQR_line_MHz": 0.142}, "H13": {"Vzz_1e21_V_per_m2": 2.77, "asymmetry": 0.1, "isotope": "2H", "quadrupole_coupling_size_MHz": 0.192, "highest_NQR_line_MHz": 0.148}, "H14": {"Vzz_1e21_V_per_m2": 2.8, "asymmetry": 0.02, "isotope": "2H", "quadrupole_coupling_size_MHz": 0.193, "highest_NQR_line_MHz": 0.146}, "H15": {"Vzz_1e21_V_per_m2": 2.72, "asymmetry": 0.02, "isotope": "2H", "quadrupole_coupling_size_MHz": 0.188, "highest_NQR_line_MHz": 0.142}, "H16": {"Vzz_1e21_V_per_m2": 2.7, "asymmetry": 0.03, "isotope": "2H", "quadrupole_coupling_size_MHz": 0.186, "highest_NQR_line_MHz": 0.141}, "H17": {"Vzz_1e21_V_per_m2": 2.83, "asymmetry": 0.03, "isotope": "2H", "quadrupole_coupling_size_MHz": 0.196, "highest_NQR_line_MHz": 0.148}, "H18": {"Vzz_1e21_V_per_m2": 2.79, "asymmetry": 0.03, "isotope": "2H", "quadrupole_coupling_size_MHz": 0.193, "highest_NQR_line_MHz": 0.146}, "S1": {"Vzz_1e21_V_per_m2": 16.6, "asymmetry": 0.63, "Vzz_axis": "at 46° to its shortest bond (to C)", "isotope": "33S", "quadrupole_coupling_size_MHz": 27.9, "highest_NQR_line_MHz": 14.8}, "S2": {"Vzz_1e21_V_per_m2": 16.8, "asymmetry": 0.65, "Vzz_axis": "at 46° to its shortest bond (to C)", "isotope": "33S", "quadrupole_coupling_size_MHz": 28.3, "highest_NQR_line_MHz": 15.1}}}, "ground_state": {"method": "r²SCAN+rVV10", "program": "dft", "energy_above_hull_meV_per_atom": 114, "magnetic_order": "none"}, "notes_on_the_results": {"notes": ["By Löwdin's projections, S1's p orbital along the axis of Vzz holds 0.98 electrons, and the two across it 1.51 each on average; S2's p orbital along the axis of Vzz holds 0.96 electrons, and the two across it 1.51 each on average. These counts move charge from anions to cations, so they compare only between sites with like neighbours, and to about 0.03 electron. In our tests such counts followed large changes of a gradient, but not always those of about 10%.", "Where the asymmetry is near 1, Vzz's sign and axis say little.", "The remaining notes are on the crystal's structure and ground state.", "Its volume ends 6% smaller than in the measured structure from which it began. The calculation leaves out thermal and zero-point expansion.", "In our tests on crystals of molecules, so narrow a gap in r²SCAN+rVV10 was typically 25 to 40% narrower than HSE06's, which may itself be too narrow."]}, "run_times": {"this_property": ["r²SCAN+rVV10 single point with electric field gradients (70 atoms, 80 k-points): 25 s on 16 vCPUs (AMD EPYC).", "r²SCAN+rVV10 single point (70 atoms, 80 k-points): 44 s on 16 vCPUs (AMD EPYC).", "Together these used 18 vCPU-minutes."]}}